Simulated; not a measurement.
{"formula": "Na3ZrV2S6", "space_group": "C2/m", "property": "magnetic ordering temperature, exchange couplings and magnons", "method": {"name": "r²SCAN fit to collinear orders' energies, with a classical Monte Carlo", "program": "The DFT code and UppASD 6.0.2", "known_error": "On insulators in our tests, it came within a quarter of the measured ordering temperature for 8 of 17, and was mostly too high."}, "notes": ["These values belong to the calculated collinear order, which may well not be the real one, and another order would have others.", "The couplings are from the energies of collinear orders, with the relaxed crystal held. 16 runs were made, in cells of up to 24 atoms. The k-meshes have 48 to 100 points. The order's distortion, which is averaged out of the structure, is left out of these runs too. It lowers the calculated order, so the model can understate that order's stability and its ordering temperature.", "The model leaves out anisotropy, which can hold a collinear order against a small gain.", "The Curie–Weiss temperature is much rougher than an ordering temperature, and can have the wrong sign where couplings compete.", "A coupling's neighbours are the number of such pairs that an atom of its first site has, on average.", "With the same couplings, quantum spins S would have mean-field and Curie–Weiss temperatures (S + 1)/S times as large as these classical ones.", "The remaining notes are on the crystal's structure and ground state.", "r²SCAN can choose the wrong magnetic order, or give one to a crystal that really has none."], "caution": "Some of these results are doubtful; see the notes after them.", "structure": {"cell": {"a": 6.251, "b": 10.97, "c": 6.938, "beta": 107.66}, "sites": [["Na", "2a", 0, 0, 0], ["Na", "4g", 0, 0.3361, 0], ["Zr", "2d", 0, 0.5, 0.5], ["V", "4h", 0, 0.1722, 0.5], ["S", "4i", 0.2277, 0, 0.7099], ["S", "8j", 0.2436, 0.3305, 0.7158]], "relaxed_in": "r²SCAN", "starting_structure": "a calculated one from the Alexandria database"}, "values": {"neel_temperature_K": null, "mean_field_temperature_K": null, "curie_weiss_temperature_K": -24, "model_keeps_the_order": false, "magnon_bandwidth_meV": null, "mean_spins_with_what_they_induce_μB": {"V": 2.5}, "chief_couplings": [{"pair": "V–V", "distance_Å": 3.56, "neighbours": 2, "spins": "half opposed", "J_meV": 8.8}, {"pair": "V–V", "distance_Å": 3.78, "neighbours": 1, "spins": "parallel", "J_meV": 10.4}, {"pair": "V–V", "distance_Å": 6.25, "neighbours": 2, "spins": "opposed", "J_meV": -12.5}, {"pair": "V–V", "distance_Å": 6.31, "neighbours": 4, "spins": "half opposed", "J_meV": -2.0}, {"pair": "V–V", "distance_Å": 6.94, "neighbours": 2, "spins": "opposed", "J_meV": 0.7}, {"pair": "V–V", "distance_Å": 7.19, "neighbours": 1, "spins": "opposed", "J_meV": -2.4}]}, "ground_state": {"method": "r²SCAN", "program": "dft", "energy_above_hull_meV_per_atom": 0, "magnetic_order": "antiferromagnetic"}, "notes_on_the_results": {"notes": ["Those differ slightly, which adds to the error of any difference between the runs, and can by itself fail a check.", "They are fitted to E = −Σ J e·e over pairs of unit vectors, so a positive J favours parallel spins. There are 7 couplings, out to 7.2 Å, which take in those of longer bonds. Of the couplings, 1 is too small to tell from none, and taken as none. The fit misses the energies by 0.65 meV per spin, where those energies span 48 meV per spin. So large a misfit could hide weak couplings that matter, so the results are rough.", "All of one atom's couplings add up to: V +36.4 meV. In such a sum each counts as positive where it favours this order. In the model, parallel spins lie 21 meV per spin above this order, with the structure held.", "Cooled in UppASD, the model ends in another collinear order, 1.4 meV per spin below this order. That gain is 6.9% of the cooled state's energy. In that state the V–V pairs at 6.94 Å that are opposed in this order have a mean cosine of +1.00.", "In a classical Monte Carlo (UppASD) the cooled state orders at 73 K, against 152 K in mean field. Since that state isn't the collinear order that was calculated, neither of its temperatures is given as a value.", "The remaining notes are on the crystal's structure and ground state.", "In its magnetic order, a distortion strains the crystal by up to 0.8% and shifts atoms by up to 0.08 Å, which is averaged out in the structure that is given.", "Without a U, the gap in r²SCAN of a compound with moments on an open d shell can be several times too narrow."]}, "run_times": {"this_property": ["r²SCAN single point, 12 runs (24 atoms, spin-polarised): from 12 s (50 k-points) to 34 s (48 k-points) on 16 vCPUs (Intel Xeon), summing to 5.3 min.", "r²SCAN single point, 2 runs (12 atoms, 100 k-points, spin-polarised): 32 to 75 s each on 4 vCPUs (Intel Xeon).", "r²SCAN single point, 2 runs (24 atoms, 48 k-points, spin-polarised): 18 to 35 s each on 16 vCPUs (Intel Xeon).", "UppASD, classical Heisenberg Monte Carlo temperature scan with the model's ground state (4 spins and 24 couplings per cell, supercells of some thousands of spins): 34 s on 16 vCPUs (Intel Xeon).", "Together these used 1.9 vCPU-hours."]}}